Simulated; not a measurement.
{"formula": "Cu2NiSiO5", "space_group": "C2/m", "property": "surface energy and band edges", "of": {"face": "(0 0 1)", "terminations": ["Cu, with 2 O at 0.39 Å beneath it as cut", "O, with 2 Cu at 0.21 Å beneath it as cut"]}, "method": {"name": "r²SCAN+U (U = 2.4 eV on Ni) on a slab, with HSE06 for the band edges that are marked so", "program": "dft", "known_error": "Magnets with a gap are untested, and on ten faces of other crystals ionisation energies were on average 0.8 eV too low in r²SCAN and 0.4 eV off in HSE06, and up to 1.7 and 1.1 too low. No slab in those tests had a U."}, "notes": ["The slab was started in the crystal's magnetic order, and no other was tried at the face.", "The band edges are the crystal's own, and leave out the face's states in the gap, which either side may hold.", "The moments are sizes, for each element's outermost atoms, however deep those lie. Each is within a sphere whose radius is about 0.4 of its atom's shortest bond, so a change in that bond at the face changes the value by that alone.", "The cut breaks 13.7 Cu–O (1.89 to 2.01 Å) bonds per nm², for the two new faces together.", "The slab's two sides differ, so its energy and stress are their means, and any pair of numbers is in the order of the terminations.", "With a U, the d or f electrons at a face may have several states, and no other was sought.", "The slab is bare and stoichiometric. A learned potential (PET-OMat) chose its cut and starting positions, from which r²SCAN+U relaxed it, with its middle held. A reconstruction may have been missed.", "The remaining notes are on the crystal's structure and ground state.", "r²SCAN binds monovalent Cu in oxides too weakly against divalent Cu and the metal, by about 0.1 eV for each Cu atom in our test against measurement. So it makes Cu₂O unstable against CuO and Cu, though the real one is stable.", "r²SCAN+U can choose the wrong magnetic order, or give one to a crystal that really has none."], "caution": "Some of these results are doubtful; see the notes after them.", "structure": {"cell": {"a": 9.343, "b": 6.249, "c": 7.91, "beta": 118.78}, "sites": [["Cu", "4e", 0.25, 0.25, 0], ["Cu", "4i", 0.1122, 0, 0.1997], ["Ni", "4h", 0, 0.2624, 0.5], ["Si", "4i", 0.2719, 0, 0.648], ["O", "4i", 0.1048, 0, 0.4335], ["O", "4i", 0.1288, 0, 0.9702], ["O", "4i", 0.4353, 0, 0.6276], ["O", "8j", 0.2433, 0.2174, 0.7447]], "relaxed_in": "r²SCAN+U (U = 2.4 eV on Ni)", "starting_structure": "a calculated one from the Open Quantum Materials Database", "slab": {"atoms": 108, "thickness_A": 20.8, "surface_cell": {"a": 6.25, "b": 9.34, "gamma": 90.0}}}, "values": {"mean_surface_energy_J_per_m2": 0.78, "ionisation_energy_eV": [5.75, 5.68], "electron_affinity_eV": [4.61, 4.53], "ionisation_energy_hse06_eV": [6.72, 6.73], "electron_affinity_hse06_eV": [3.18, 3.18], "empty_surface_states_below_conduction_bottom_eV": 0.7, "mean_tensile_surface_stress_averaged_over_directions_N_per_m": 0.5, "outer_atoms_move_out_from_slab_middle_A": [{"Cu": -0.39}, {"O": -0.06}], "moment_within_spheres_of_topmost_atoms_μB": [{"Cu": 0.61, "Ni": 1.69}, {"Cu": 0.5, "Ni": 1.7}], "their_moment_within_spheres_in_the_crystal_μB": [{"Cu": 0.65, "Ni": 1.71}, {"Cu": 0.62, "Ni": 1.71}]}, "ground_state": {"method": "r²SCAN+U", "program": "dft", "energy_above_hull_meV_per_atom": 42, "magnetic_order": "antiferromagnetic"}, "notes_on_the_results": {"notes": ["Those differ slightly, which adds to the error of any difference between the runs, and can by itself fail a check.", "The remaining notes are on the crystal's structure and ground state.", "In its magnetic order, a distortion shifts atoms by up to 0.02 Å, which is averaged out in the structure that is given.", "The crystal has moments on Cu, which has no U, and in our tests on such compounds the gap in r²SCAN+U was typically a third of HSE06's."]}, "run_times": {"this_property": ["The learned potential PET-OMat, first guess at the structure, which DFT may not use (36 atoms): 17 s on 4 vCPUs (AMD EPYC).", "The learned potential PET-OMat, screening and relaxations of candidate slabs, 6 runs: from 10 s (at most 96 atoms) to 16 min (at most 200 atoms, 10 faces) on 16 vCPUs (AMD EPYC), summing to 29 min.", "r²SCAN+U single point, 22 runs (spin-polarised): from 32 s (36 atoms, 48 k-points) to 14 min (180 atoms, 12 k-points, cell with vacuum) on 16 vCPUs (AMD EPYC), summing to 1.7 h.", "r²SCAN+U relaxation in a fixed cell, 8 runs (spin-polarised, cell with vacuum): from 1.7 min (72 atoms, 6 k-points, 5 steps) to 17 min (180 atoms, 9 k-points, 6 steps) on 16 vCPUs, summing to 67 min.", "r²SCAN+U single point with band energies, 5 runs (spin-polarised): from 25 s (36 atoms, 24 k-points, bands at 1 k-point) to 22 min (180 atoms, 12 k-points, bands at 17 k-points, cell with vacuum) on 16 vCPUs (AMD EPYC), summing to 75 min.", "HSE06 single point with band energies (36 atoms, 24 k-points, bands at 4 k-points, spin-polarised): 2.4 min on 32 vCPUs (AMD EPYC).", "HSE06 single point, 4 runs (spin-polarised, cell with vacuum): from 7.1 min (72 atoms, 6 k-points) to 23 min (108 atoms, 6 k-points) on 16 vCPUs (AMD EPYC), summing to 56 min.", "r²SCAN+U single point, with its SCF unconverged (180 atoms, 6 k-points, spin-polarised, cell with vacuum): 2.3 h on 32 vCPUs (AMD EPYC).", "r²SCAN+U single point (180 atoms, 6 k-points, spin-polarised, cell with vacuum): 11 h on 32 vCPUs (AMD EPYC).", "Together these used 521 vCPU-hours.", "These runs were for 5 cuts of its faces together."]}}